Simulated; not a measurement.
{"formula": "Ra2EuSbO6", "space_group": "Fm-3m", "property": "magnetic ground state among collinear orders", "method": {"name": "r²SCAN", "program": "dft", "known_error": "On compounds whose moments are Eu's in our tests, it told rightly whether a magnet has a net moment or is an antiferromagnet in 40 of 65, gave a net moment to 25 of the 51 antiferromagnets, and gave moments to all 6 that have no magnetic order."}, "notes": ["The moments are spins alone, and a site's is that within a sphere whose radius is about 0.4 of its atom's shortest bond.", "Nearly all the compounds of Ra from which the hull is built are copies of like elements' compounds, so a missing competing phase is likelier than usual.", "r²SCAN puts Eu's filled 4f levels too high, which narrows the gap of a compound of divalent Eu or closes it, and its volume can be 5% too small. It also binds trivalent Eu too weakly, by about 0.6 eV for each Eu atom beyond its usual error, in our test against measurement.", "Beside the open 4f shell of trivalent Ce, Eu or Yb, the gap in r²SCAN usually opens at the 4f levels, and was 4 to 8 times too narrow in our tests on five oxides."], "caution": "Some of these results are doubtful; see the notes after them.", "structure": {"cell": {"a": 8.598}, "sites": [["Ra", "8c", 0.25, 0.25, 0.25], ["Eu", "4a", 0, 0, 0], ["Sb", "4b", 0.5, 0.5, 0.5], ["O", "24e", 0.2668, 0, 0]], "relaxed_in": "r²SCAN", "starting_structure": "a guess, made by putting other elements into another crystal's structure, with its cell estimated from like compounds, by learned potentials and a fit to DFT's volumes"}, "values": {"magnetic_order": "ferromagnetic", "kind_of_order_is_decided_in_this_method": true, "net_moment_μB_per_formula_unit": 6.0, "magnetisation_T": 0.44, "site_moments_μB": {"Eu": 5.93}, "list_of_orders_from_another_structure_or_filling": [{"order": "parallel spins", "energy_meV_per_magnetic_atom": 0}, {"order": "spins opposed in 2/3 of the Eu–Eu pairs at 6.08 Å", "energy_meV_per_magnetic_atom": 1.0}, {"order": "spins opposed in half of the Eu–Eu pairs at 6.08 Å", "energy_meV_per_magnetic_atom": 6.7}]}, "ground_state": {"method": "r²SCAN", "program": "dft", "energy_above_hull_meV_per_atom": 0}, "notes_on_the_results": {"notes": ["By their coarse meshes of k-points, the list's energies can be several meV off.", "The runs in the list of orders had another structure, spin state or filling of the orbitals than the ground state, so their energies don't measure the coupling of its spins.", "Its Eu has a moment of about 6 μB, which marks it as trivalent, or nearly so. The real trivalent ion has no moment in its ground state, since its orbital moment, which is left out here, cancels its spin. r²SCAN also puts its one empty majority-spin 4f level at or just above the Fermi level, which closes any real gap or makes it far too narrow.", "This is the lowest state found from ten collinear starts. The list's distances and energies, per Eu, are from rougher runs with fewer k-points, on one structure close to the final one. With the two compared states relaxed and with the full k-points, the best other state lies 3.2 meV per Eu higher.", "Parallel spins gain 229 meV per Eu on leaving the crystal's symmetry, under which the electrons share a degenerate level's orbitals equally. That comes from filling some of those orbitals rather than others, together with the distortion, and mostly from the filling if the atoms hardly move.", "Spin–orbit coupling, which the search of orders leaves out, splits an f shell's levels by itself, so the real crystal may gain nothing by distorting.", "A distortion to a lower symmetry strains the crystal by up to 0.3%, which is averaged out in the structure that is given.", "Its bands and formation energy have no values with spin–orbit coupling, since the further runs for that didn't find the crystal's gap again, even without the coupling.", "The sizes of their spin moments in μB with the coupling, and in brackets without it, are: Eu 5.89 (5.98), net 5.97 (6.00) per formula unit."]}}